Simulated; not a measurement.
{"formula": "RhZn2Al6", "space_group": "P-62m", "property": "electric field gradients and quadrupole couplings", "method": {"name": "r²SCAN", "program": "dft", "known_error": "In our tests on 74 crystals, 83 quadrupole couplings of various elements lay typically 10% from the measured ones, and within 25% four times in five, though small ones can be far off."}, "notes": ["The gradients are for atoms at rest. Vzz is the tensor's principal value of largest size. A coupling is the size of eQVzz/h, for the isotope's tabulated quadrupole moment Q (Stone, IAEA, INDC(NDS)-0833, 2021). A site's number counts its element's sites in the structure's order."], "caution": "Some of these results are doubtful; see the notes after them.", "values": {"sites": {"Rh": {"Vzz_1e21_V_per_m2": 5.21, "asymmetry": 0.0}, "Zn": {"Vzz_1e21_V_per_m2": 5.3, "asymmetry": 0.0, "isotope": "67Zn", "quadrupole_coupling_size_MHz": 15.6, "highest_NQR_line_MHz": 4.69}, "Al1": {"Vzz_1e21_V_per_m2": -2.34, "asymmetry": 0.38, "Vzz_axis": "at right angles to c (towards a neighbouring Rh)", "isotope": "27Al", "quadrupole_coupling_size_MHz": 8.31, "highest_NQR_line_MHz": 2.43}, "Al2": {"Vzz_1e21_V_per_m2": 0.78, "asymmetry": 0.4, "Vzz_axis": "along c", "isotope": "27Al", "quadrupole_coupling_size_MHz": 2.78, "highest_NQR_line_MHz": 0.809}}}, "structure": {"cell": {"a": 7.111, "c": 3.137}, "sites": [["Rh", "1a", 0, 0, 0], ["Zn", "2d", "1/3", "2/3", 0.5], ["Al", "3f", 0.3695, 0, 0], ["Al", "3g", 0.7185, 0, 0.5]], "relaxed_in": "r²SCAN", "starting_structure": "a calculated one from the Alexandria database"}, "ground_state": {"method": "r²SCAN", "program": "dft", "energy_above_hull_meV_per_atom": 71, "magnetic_order": "none"}, "notes_on_the_results": {"notes": ["By Löwdin's projections, Al1's p orbital along the axis of Vzz holds 0.82 electrons, and the two across it 0.76 each on average; Al2's p orbital along the axis of Vzz holds 0.70 electrons, and the two across it 0.81 each on average. These counts move charge from anions to cations, so they compare only between sites with like neighbours, and to about 0.03 electron. In our tests an imbalance of under 0.2 electron followed the gradient poorly.", "At Rh and Zn, a coarser mesh of k-points may change the gradient by up to a quarter, or by 0.04 × 10²¹ V/m² where it is small."]}, "run_times": {"this_property": ["r²SCAN single point with electric field gradients (9 atoms, 3,744 k-points): 13 s on 16 vCPUs (AMD EPYC).", "r²SCAN single point with electric field gradients (9 atoms, 1,620 k-points): 30 s on 4 vCPUs (Intel Xeon).", "r²SCAN single point (9 atoms, 784 k-points): 22 s on 4 vCPUs (Intel Xeon).", "Together these used 6.9 vCPU-minutes."]}}